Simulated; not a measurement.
{"formula": "CaNi2AsN", "space_group": "Cmcm", "property": "electric field gradients and quadrupole couplings", "method": {"name": "r²SCAN", "program": "our DFT code", "known_error": "In our tests on 74 crystals, none a known magnet or with a U, 83 quadrupole couplings lay typically 10% from the measured ones, but small ones can be far off, and in four salts with nearly degenerate d orbitals Fe's Mössbauer splittings were mostly 1.6 to 3 times too large."}, "notes": ["The gradients are for atoms at rest. Vzz is the tensor's principal value of largest size. A coupling is the size of eQVzz/h, for the isotope's tabulated quadrupole moment Q (Stone, IAEA, INDC(NDS)-0833, 2021).", "The gradient at Ni is less sure than the known error says. In our repeats of gradients over 0.3 × 10²¹ V/m² that passed our other checks, our DFT code's and VASP's sizes differed by over a quarter at 17 of 48 sites of Ni and 12 of 44 of Ir, against 4% of all others.", "The gradients are those of the magnetic state, whose order, uneven filling of the orbitals or slight distortion can give a site a gradient or an asymmetry that the structure's symmetry forbids. Where it makes a site's atoms differ, the largest is given. An NQR line leaves out the hyperfine field of that order, which would split it.", "The remaining notes are on the crystal's structure and ground state.", "r²SCAN can give a metal moments that are too large, or that the real one lacks, and can choose the wrong order."], "caution": "Some of these results are doubtful; see the notes after them.", "values": {"sites": {"Ca": {"Vzz_1e21_V_per_m2": 3.21, "asymmetry": 0.4, "isotope": "43Ca", "quadrupole_coupling_size_MHz": 3.16, "highest_NQR_line_MHz": 0.667}, "Ni": {"Vzz_1e21_V_per_m2": 2.9, "asymmetry": 0.75, "isotope": "61Ni", "quadrupole_coupling_size_MHz": 11.4, "highest_NQR_line_MHz": 6.19}, "As": {"Vzz_1e21_V_per_m2": 0.46, "asymmetry": 0.9, "Vzz_axis": "at 86° to its shortest bond (to Ni)", "isotope": "75As", "quadrupole_coupling_size_MHz": 3.47, "highest_NQR_line_MHz": 1.95}, "N": {"Vzz_1e21_V_per_m2": -1.31, "asymmetry": 0.8, "isotope": "14N", "quadrupole_coupling_size_MHz": 0.65, "highest_NQR_line_MHz": 0.618}}}, "structure": {"cell": {"a": 3.65, "b": 11.163, "c": 6.725}, "sites": [["Ca", "4c", 0, 0.4642, 0.25], ["Ni", "8f", 0, 0.1592, 0.0539], ["As", "4c", 0, 0.7345, 0.25], ["N", "4a", 0, 0, 0]], "relaxed_in": "r²SCAN", "starting_structure": "a calculated one from the Alexandria database"}, "ground_state": {"method": "r²SCAN", "program": "our DFT code", "energy_above_hull_meV_per_atom": 30, "magnetic_order": "antiferromagnetic"}, "notes_on_the_results": {"notes": ["At As, a coarser mesh of k-points changes the gradient by 22%.", "By Löwdin's projections, As's p orbital along the axis of Vzz holds 1.31 electrons, and the two across it 1.31 each on average. These counts move charge from anions to cations, so they compare only between sites with like neighbours, and to about 0.03 electron. In our tests an imbalance of under 0.2 electron followed the gradient poorly.", "At Ca, Ni and N, a coarser mesh of k-points may change the gradient by up to a quarter, or by 0.04 × 10²¹ V/m² where it is small.", "Where the asymmetry is near 1, Vzz's sign and axis say little.", "The remaining notes are on the crystal's structure and ground state.", "In its magnetic order, a distortion strains the crystal by up to 0.2% and shifts atoms by up to 0.02 Å, which is averaged out in the structure that is given."]}, "run_times": {"this_property": ["Our DFT code, r²SCAN single point with electric field gradients, 2 runs (20 atoms, spin-polarised): 51 s (336 k-points) and 81 s (672 k-points) on 16 vCPUs (AMD EPYC).", "Our DFT code, r²SCAN single point (20 atoms, 400 k-points, spin-polarised): 86 s on 16 vCPUs (AMD EPYC).", "Together these used 58 vCPU-minutes."]}}